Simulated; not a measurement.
{"formula": "RbMg2Cd2Sb3", "space_group": "Pmmm", "property": "band gap", "method": {"name": "HSE06, without phonons or spin–orbit coupling, but for the values that name the coupling", "program": "our DFT code", "known_error": "In our tests on 27 semiconductors to which it gave under 1 eV, HSE06 missed the measured gap by 0.2 eV on average."}, "notes": ["The change that spin–orbit coupling makes to the gap is from HSE06 made self-consistent with it.", "In our tests on 16 gaps under 4 eV, HSE06 with the coupling was 0.2 eV narrower than measured on average, and it can be 1 eV narrower in an ionic crystal."], "values": {"band_gap_eV": 0.8, "gap_type": "direct", "valence_top_at": "Γ", "conduction_bottom_at": "Γ", "least_direct_gap_eV": 0.8, "band_gap_with_spin_orbit_eV": 0.61, "least_direct_gap_with_spin_orbit_eV": 0.61}, "structure": {"cell": {"a": 4.654, "b": 4.693, "c": 11.231}, "sites": [["Rb", "1a", 0, 0, 0], ["Mg", "2s", 0.5, 0, 0.3357], ["Cd", "2r", 0, 0.5, 0.334], ["Sb", "1c", 0, 0, 0.5], ["Sb", "2t", 0.5, 0.5, 0.1905]], "relaxed_in": "r²SCAN+rVV10", "starting_structure": "a calculated one from the Open Quantum Materials Database"}, "ground_state": {"method": "r²SCAN+rVV10", "program": "our DFT code", "energy_above_hull_meV_per_atom": 0, "band_gap_eV": 0.6, "band_gap_with_spin_orbit_eV": 0.45, "magnetic_order": "none"}, "repeats": [{"of": "relaxation and ground state", "report": ["VASP relaxed RbMg₂Cd₂Sb₃ again in r²SCAN+rVV10, from our DFT code's structure but with its own starting spins, with VASP's own PAW files and energies of the elements. Our DFT code's values are in brackets.", "It has space group Pmmm, with a = 4.653 Å (4.654 Å), b = 4.689 Å (4.693 Å), c = 11.273 Å (11.231 Å), and no atom shifted by more than 0.015 Å within the cell.", "Formation energy: −0.437 eV per atom (−0.437).", "Volume: 30.74 Å³ per atom (30.66).", "Gap in HSE06: 0.82 eV (0.80).", "Gap in r²SCAN+rVV10: 0.62 eV (0.60).", "For the gap, VASP ran HSE06 on a coarse k-mesh. Its gap is corrected by the change in our DFT code's from that mesh to the ground state's, which is −0.01 eV."], "run_times": {"this_calculation": ["The learned potential PET-OMat, finite-difference Hessian to precondition DFT's relaxation (8 atoms): 9 s on 4 vCPUs (AMD EPYC).", "Our DFT code, HSE06 single point with band energies (8 atoms, 12 k-points, bands at 1 k-point): 6 s on 16 vCPUs (AMD EPYC)."]}}], "run_times": {"this_property": ["Our DFT code, HSE06 single point with band energies (8 atoms, 64 k-points, bands at 3 k-points): 21 s on 16 vCPUs (Intel Xeon).", "Our DFT code, HSE06 single point (8 atoms, 18 k-points): 6 s on 16 vCPUs (AMD EPYC).", "Our DFT code, HSE06+SOC single point (8 atoms, 18 k-points): 26 s on 16 vCPUs (AMD EPYC).", "Together these used 14 vCPU-minutes."]}}